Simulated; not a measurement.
{"formula": "C10H18N8NiO2", "space_group": "P-1", "property": "orbital make-up of the electronic states", "method": {"name": "r²SCAN+rVV10, with Löwdin's projections of the states", "program": "our DFT code", "known_error": "In our tests on 61 crystals, our DFT code and VASP agreed within 0.05 eV on a centre and 1 point on a share nine times in ten, but another choice of orbitals often changes a share by 10 to 60% of itself, and typically moves a centre by 0.1 eV, or by 0.3 for an early metal's d and 0.7 for a metal's p."}, "notes": ["Our DFT code projects the states on free atoms' orbitals, made orthogonal by Löwdin's method, and our own script averages over energy, so counts and shares are approximate.", "A shell's centre is the mean energy of the middle 80% of its filled states, over all its element's atoms, and its marks are the means around their 10% and 90% points. Its count includes its share of the bonds, so a formally empty shell has one too.", "Energies are from the valence-band top, and states are counted down to −12 eV. A shell may have gaps between its marks, so its centre is a mean and needn't be a level. Weight in a distant band can pull a mark far out, and the centre too.", "The shares of the highest filled and the lowest empty state are means over any states that are degenerate with them. Those within 0.3 eV can differ, since a flatter band nearby can outweigh that state.", "The rest of the states lies in shells that aren't named, such as most elements' outer s, or in no orbital, as between the atoms. Most metals' empty p shells aren't projected on, so their neighbours' counts and shares take in part of that weight."], "caution": "Some of these results are doubtful; see the notes after them.", "values": {"filled_shells": {"Ni 3d": {"electrons_per_atom": 8.5, "centre_eV": -1.5, "lower_mark_eV": -4.4, "upper_mark_eV": -0.3}, "C 2p": {"electrons_per_atom": 2.8, "centre_eV": -5.84, "lower_mark_eV": -9.8, "upper_mark_eV": -3.6}, "O 2p": {"electrons_per_atom": 4.4, "centre_eV": -4.19, "lower_mark_eV": -8.8, "upper_mark_eV": -1.1}, "N 2p": {"electrons_per_atom": 3.3, "centre_eV": -5.55, "lower_mark_eV": -9.9, "upper_mark_eV": -1.4}, "H 1s": {"electrons_per_atom": 0.7, "centre_eV": -6.17, "lower_mark_eV": -10.4, "upper_mark_eV": -3.0}}, "shares_within_0.3_eV_of_the_valence_band_top_percent": {"Ni 3d": 54, "N 2p": 37, "H 1s": 4, "C 2p": 3, "O 2p": 1, "the rest": 1}, "shares_within_0.3_eV_of_the_conduction_band_bottom_percent": {"N 2p": 57, "O 2p": 24, "C 2p": 9, "H 1s": 3, "the rest": 6}, "shares_of_the_highest_filled_state_percent": {"Ni 3d": 52, "N 2p": 40, "C 2p": 3, "H 1s": 3, "O 2p": 1, "the rest": 1}, "shares_of_the_lowest_empty_state_percent": {"N 2p": 55, "O 2p": 23, "C 2p": 10, "H 1s": 5, "the rest": 7}}, "structure": {"cell": {"a": 6.601, "b": 6.716, "c": 7.728, "alpha": 74.09, "beta": 82, "gamma": 80.77}, "sites": [["Ni", "1a", 0, 0, 0], ["C", "2i", 0.1302, 0.2451, 0.3849], ["C", "2i", 0.2614, 0.4045, 0.405], ["C", "2i", 0.2875, 0.0682, 0.3416], ["C", "2i", 0.3689, 0.9141, 0.8337], ["C", "2i", 0.4484, 0.3885, 0.267], ["O", "2i", 0.1615, 0.3692, 0.92], ["N", "2i", 0.1932, 0.1864, 0.9089], ["N", "2i", 0.2048, 0.8231, 0.9121], ["N", "2i", 0.3697, 0.1213, 0.8311], ["N", "2i", 0.4642, 0.1755, 0.2479], ["H", "2i", 0.0287, 0.189, 0.507], ["H", "2i", 0.0364, 0.3141, 0.2726], ["H", "2i", 0.1795, 0.5626, 0.378], ["H", "2i", 0.2023, 0.6713, 0.9159], ["H", "2i", 0.2334, 0.9878, 0.2549], ["H", "2i", 0.3103, 0.3623, 0.5411], ["H", "2i", 0.3329, 0.9509, 0.4642], ["H", "2i", 0.4268, 0.5016, 0.1369], ["H", "2i", 0.4093, 0.5868, 0.6891]], "relaxed_in": "r²SCAN+rVV10", "starting_structure": "a measured one from the Crystallography Open Database"}, "ground_state": {"method": "r²SCAN+rVV10", "program": "our DFT code", "energy_above_hull_meV_per_atom": 242, "magnetic_order": "none"}, "notes_on_the_results": {"notes": ["What a shell has below the lowest energy that is counted, as in the 2s bands of N, O and F, is left out, so its count can be short. That limit may run through a band here, so the marks and centres of H 1s may depend on it.", "The remaining notes are on the crystal's structure and ground state.", "In our tests on crystals of molecules, so narrow a gap in r²SCAN+rVV10 was typically 40 to 50% narrower than HSE06's."]}, "run_times": {"this_property": ["Our DFT code, r²SCAN+rVV10 single point with density of states (39 atoms, 4×4×4 k-mesh, 648-point k-mesh for the density of states): 2.0 min on 16 vCPUs (Intel Xeon)."]}}